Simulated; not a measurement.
{"material": "amorphous As₅Se₉₅", "nominal_atomic_percent": {"As": 5.0, "Se": 95.0}, "how_its_cells_were_made": "A learned potential (a NEP) cooled 6 melts of about 99 atoms (starting temperature 1200 K) at 0.7 K/ps, under 0.3 GPa, and another, PET-MAD, annealed them. VASP, in r²SCAN+rVV10 without spin, then relaxed each glass's atoms and volume at 0 K. The melts were cooled under a load, which was chosen to bring six trial glasses near their measured densities. So fast a quench leaves more disorder than a real glass has, and the composition may really crystallise or unmix.", "cell": "Number 4 of 6. One cell's values scatter about the glass's.", "atoms_in_the_cell": {"As": 6, "Se": 95}, "structure": {"method": "A learned potential's quench, last relaxed in r²SCAN+rVV10 by our DFT code.", "cubic_cell_side_angstrom": 14.717, "positions_angstrom": {"As": [[1.21, 6.79, 4.64], [12.64, 11.12, 13.77], [13.42, 10.06, 4.49], [14.49, 7.6, 11.65], [5.32, 0.31, 11.33], [0.3, 4.53, 0.23]], "Se": [[8.72, 10.04, 3.37], [14.43, 13.95, 12.45], [1.84, 8.75, 8.36], [7.58, 5.76, 10.13], [7.18, 3.44, 9.76], [1.96, 8.01, 2.68], [13.06, 12.27, 1.16], [5.92, 11.38, 2.1], [14.12, 4.1, 2.51], [13.51, 8.7, 6.48], [9.83, 4.05, 7.36], [6.82, 2.8, 12.0], [12.98, 7.22, 13.48], [5.8, 0.26, 4.95], [8.76, 10.82, 6.87], [8.28, 5.38, 13.59], [0.28, 10.99, 1.61], [6.22, 6.98, 1.93], [10.32, 10.65, 14.19], [0.85, 10.65, 9.2], [4.12, 13.87, 3.75], [7.86, 13.89, 4.38], [6.95, 9.39, 10.12], [9.74, 6.47, 3.61], [2.72, 5.05, 4.0], [4.86, 12.53, 10.03], [5.14, 13.43, 7.83], [4.6, 5.87, 12.81], [0.22, 12.14, 7.32], [4.72, 14.23, 13.46], [10.57, 8.71, 3.2], [0.15, 6.91, 0.14], [7.5, 3.65, 3.13], [1.78, 11.02, 13.0], [8.45, 0.42, 8.11], [4.18, 5.22, 9.54], [2.25, 0.9, 13.1], [12.76, 1.13, 8.1], [12.99, 2.55, 11.87], [8.78, 14.36, 11.66], [3.27, 6.83, 11.12], [13.01, 7.94, 9.79], [5.19, 9.86, 6.94], [3.23, 1.39, 11.05], [13.65, 1.98, 6.13], [8.87, 1.81, 12.62], [5.75, 4.65, 1.96], [12.18, 13.06, 12.42], [9.34, 0.78, 3.57], [3.62, 0.35, 1.79], [1.67, 1.6, 2.35], [1.29, 4.55, 7.24], [10.04, 14.39, 9.69], [2.64, 4.45, 0.85], [11.93, 6.97, 6.37], [1.94, 12.09, 0.38], [11.01, 11.35, 7.04], [10.14, 8.97, 12.54], [0.32, 5.39, 10.86], [11.87, 11.88, 4.93], [0.44, 13.8, 10.23], [3.72, 9.26, 3.57], [10.23, 7.56, 7.89], [10.65, 0.01, 0.14], [1.98, 3.27, 5.38], [9.44, 5.61, 11.48], [4.16, 9.08, 8.92], [9.43, 6.95, 0.15], [9.66, 1.86, 6.69], [10.7, 5.63, 1.66], [7.68, 5.07, 6.65], [3.24, 5.87, 7.54], [5.13, 9.97, 13.44], [8.95, 1.2, 1.29], [6.67, 3.48, 5.36], [10.19, 10.07, 10.49], [13.79, 6.09, 3.63], [0.04, 1.25, 9.41], [0.07, 0.04, 3.13], [3.44, 3.89, 13.41], [6.62, 8.59, 12.39], [8.55, 8.43, 6.53], [0.31, 0.13, 5.44], [7.1, 13.33, 1.35], [12.91, 4.38, 10.48], [12.56, 10.22, 10.15], [5.47, 7.76, 4.02], [11.86, 3.34, 13.87], [7.05, 11.69, 10.43], [2.91, 9.02, 13.45], [12.44, 1.51, 0.46], [0.79, 11.06, 5.37], [6.91, 13.03, 13.76], [7.42, 9.78, 1.34], [3.98, 11.83, 6.57]]}}, "density": {"method": "The volume that VASP's r²SCAN+rVV10 gave after the learned potential's quench.", "known_error": "It was about 4% under the measured density in 32 chalcogenide glasses and films.", "g_per_cm3": 4.14}, "thermal_conductivity": {"method": "Calculated by the harmonic theory of Allen and Feldman, in r²SCAN+rVV10 without spin, by our plane-wave PAW DFT code. That relaxed the cell's atoms again at its volume, to 0.003 eV/Å, and found its force constants by perturbation theory, at 300 eV and Γ. They were interpolated to 4×4×4 wavevectors, with the long-ranged forces of the Born charges. A mode's diffusivity sums its couplings to the others by the heat flux, and we gave that sum's delta function a Gaussian's standard deviation of 0.35 meV, which is four spacings of the lower half of the modes. The modes have Bose–Einstein statistics, and the structure is frozen at every temperature. Anharmonicity, the long free paths of sound waves, any electrons' heat and a film's interfaces are left out.", "known_error": "It usually reads low, and it failed its check on changes. For about 35 chalcogenide glasses and films at room temperature, it gave a median of about 0.75 of the measured value, and 0.6 to 1.15 for eight in ten. Most bulk selenides read about 0.7, as did Ge₂Sb₂Te₅, the best-measured film, while one laboratory's films and two Te-rich glasses mostly read high. It followed the changes among bulk Ge–Ga–Se glasses, but among like tellurides it did worse than assuming none. Other temperatures are unchecked, and many such glasses soften or crystallise below 600 K.", "at_300_k_w_per_m_k": 0.127, "along_x_y_and_z_at_300_k_w_per_m_k": [0.118, 0.115, 0.147], "by_temperature_w_per_m_k": {"100 K": 0.118, "150 K": 0.123, "200 K": 0.125, "250 K": 0.126, "300 K": 0.127, "400 K": 0.127, "500 K": 0.128, "600 K": 0.128}}, "dielectric_response": {"method": "Perturbation theory in r²SCAN+rVV10 by our DFT code, on one shifted k-point, with the ions' part from the harmonic modes at Γ. One soft mode can dominate that part in a cell.", "known_error": "These weren't checked against measurements, and defect levels in a quenched cell's gap can inflate them. In 99 chalcogenide cells the electronic constant was a median 6% above that of a method in VASP, and the static one 9%. In this cell, the program warned that the k-points may be too few for this response.", "electronic_dielectric_constant": 7.26, "static_dielectric_constant": 9.74, "mean_born_charges_e": {"As": 1.55, "Se": -0.1}}, "run_times": ["r²SCAN+rVV10 relaxation, perturbation theory with a field and Allen–Feldman sums in our DFT code (101 atoms): 3,105 s on 16 vCPUs (AMD EPYC)."]}